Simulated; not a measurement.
{"formula": "SiC", "space_group": "F-43m", "property": "point defect", "of": {"defect": "La on Si's site"}, "method": {"name": "DD-RSH-CAM supercell at one k-point, with the atoms relaxed from where r²SCAN left them after a search in PBEsol, and corrected for its size, with r²SCAN's changes of energy in a larger supercell of 144 atoms", "program": "VASP 6.6.1, with our DFT code for the band gap and the permittivities, and pydefect 0.10.1 for the correction", "known_error": "This sort of defect wasn't checked systematically, but donors' levels deeper than 0.1 eV were 0.4 eV from measured ones on average, and anion vacancies' 0.2 eV; those tests had no larger supercell and no relaxation in the hybrid. This method failed a later check on impurities of many sorts, though it would have passed without the cases in Ge. It missed 6 of 24 measured levels, and we allowed at most a fifth. With each missed one put at a band edge, it was off by 19% of the gap on average, and a guess of mid-gap by 28%. That leaves out 82 more, which it hadn't settled or hadn't been run for. Of the 17 in hosts other than Ge it missed 3, and was off by 14%, against that guess's 25%."}, "notes": ["Where La has a partly filled d or f shell, its levels are less sure, since its starting structures and spins come from semilocal functionals, and a hybrid too can misplace such a shell.", "Only the nearest neighbours are listed, so longer bonds may be left out.", "The remaining notes are on the crystal's structure and ground state.", "The gap in r²SCAN is typically 20 to 30% too narrow, by our tests."], "caution": "Some of these results are doubtful; see the notes after them.", "structure": {"cell": {"a": 4.356}, "sites": [["Si", "4a", 0, 0, 0], ["C", "4c", 0.25, 0.25, 0.25]], "relaxed_in": "r²SCAN", "starting_structure": "a measured one from the Crystallography Open Database"}, "values": {"host_band_gap_eV": 2.46, "stable_charges": null, "transition_levels": [{"charges": "+2/0", "above_valence_band_eV": null, "below_conduction_band_eV": null}, {"charges": "0/-1", "above_valence_band_eV": 1.54, "below_conduction_band_eV": 0.92}], "capture_of_a_carrier": {"charge_before": -1, "captures": "hole", "zero_phonon_line_eV": 1.54, "relaxation_energy_eV": 0.5, "mean_phonon_energy_meV": 63, "huang_rhys_factor": 7.9, "classical_barrier_to_nonradiative_capture_eV": 0.54, "emission_peak_if_radiative_eV": 1.04, "emission_width_at_300_K_eV": 0.46}}, "ground_state": {"method": "r²SCAN", "program": "our DFT code", "energy_above_hull_meV_per_atom": 0, "magnetic_order": "none"}, "notes_on_the_results": {"notes": ["Charges from +3 to −1 were calculated, in a supercell of 72 atoms whose images lie 9.7 Å apart. There, at one mean-value k-point, away from Γ, VASP relaxed 18 defect structures with PBEsol, and then, with r²SCAN, the best at each charge that the defect held. A relaxation stops, often at its first step in the second functional, once it is predicted to gain under 4 meV more in the first or 8 meV in the second, and that gain is counted. One that runs out of steps may have up to 50 meV left. The size correction (after Kumagai and Oba) uses a static permittivity of 9.8.", "VASP then relaxed the perfect cell and six of the defect's structures in DD-RSH-CAM, on the same lattice. The perfect cell's atoms hardly moved. The valence-band top is the perfect cell's highest level, moved by r²SCAN's step from its k-point to the true top, and the gap of 2.5 eV is DD-RSH-CAM's by our DFT code. DD-RSH-CAM's share of exact exchange falls from 100% at short range to 15% at long range, which is the inverse of the crystal's electronic permittivity, and is half way between at 0.3 Å.", "At a charge of +1 it was run only without spin, between two states that have spin. So a lower state there may have been missed, and the level that skips it isn't settled.", "With r²SCAN, VASP also relaxed the states that are stable or nearly so in a larger supercell, of 144 atoms whose images lie 12.7 Å apart, and corrected them likewise. That changed their energies by −0.04 eV at +2, +0.13 eV at +1, +0.06 eV at 0 and +0.01 eV at −1. DD-RSH-CAM wasn't run in that cell, and its energies at those charges are given the same changes. A still larger cell might move a level by up to as much again, either way.", "As the Fermi level rises through the gap, the defect's charge seems to go from +2 to 0, then −1. (+2/0) isn't settled, and came out 0.73 eV above the valence-band top and 1.72 eV below the conduction-band bottom. It takes more than one electron at once (negative U), and there the charge +1 lies 0.20 eV higher. (0/−1) lies 1.54 eV above the valence-band top and 0.92 eV below the conduction-band bottom.", "Counting from the valence-band top, the study from r²SCAN's energies, in HSE06's gap of 2.2 eV, has (+2/+1) at 0.65 eV; (+1/0) at 0.76 eV; (0/−1) at 1.53 eV. That puts (+2/+1) 1.58 eV, (+1/0) 1.47 eV and (0/−1) 0.70 eV below HSE06's conduction-band bottom.", "At a charge of −1, it has 4 C at 2.29 Å, where Si had 4 C at 1.89 Å. At a charge of 0, with one unpaired electron and 53% of the atoms' spin on one C, it has 4 C at 2.30 Å, where Si had 4 C at 1.89 Å. At a charge of +2, with one unpaired electron and 64% of the atoms' spin on three C, it has 4 C at 2.30 to 2.33 Å, where Si had 4 C at 1.89 Å.", "The defect's own relaxation in DD-RSH-CAM gained 0.23 eV at +3, 0.08 eV at +2, 0.01 eV at +1, 0.01 eV at 0 and 0.00 eV at −1.", "At a charge of −1 the defect can capture a hole from the valence-band top, which frees 1.54 eV. The atoms then move, by 2.3 amu^½ Å in mass-weighted distance, and give 0.50 eV to phonons, so the emission peaks at 1.04 eV. Of that relaxation, 0.11 eV is the correction for the cell's size, mostly for the ions' polarisation beyond it. The motion and its forces are only those within the cell. By the forces that set off that motion, the phonons' mean energy is 63 meV, and so the Huang–Rhys factor is 7.9. That makes the band 0.42 eV wide at half its height in the cold, and 0.46 eV at 300 K. The two states' parabolas cross 0.54 eV up, which is the classical barrier to capture without light. Any error in DD-RSH-CAM's gap passes into these energies. Stiff modes rule the phonons' mean energy, so the Huang–Rhys factor is a lower bound. This hybrid's light wasn't checked against measurement.", "This defect has no settled list of stable charges in HSE06 or DD-RSH-CAM, so the functionals aren't compared on those, or on whether it has donor or acceptor levels. The one level that can be compared is (0/−1): r²SCAN, HSE06 and DD-RSH-CAM put it 69%, 61% and 63% of the way up their gaps, and differ by 8% of the gap. Levels that aren't settled in HSE06 or DD-RSH-CAM are left out of this comparison, and the functionals may differ more on those. These results aren't independent: each hybrid starts from r²SCAN's structures and spins and tries no other charge, and r²SCAN takes HSE06's band edges.", "Across a series of dopants on Si's site in this crystal, r²SCAN, HSE06 and DD-RSH-CAM mostly agree on the trend of the levels that all three give as values. Among 16 dopants, 63 pairs of those levels have the same charges and lie at least 5% of the gap apart in some functional, and all three put 58 of these pairs in the same order. That leaves out any level that one of them doesn't settle, on which they may agree less. On whether a dopant can turn positive, negative, both or neither anywhere in the gap, they agree for 14 of the 20 whose stable charges all three give."]}, "run_times": {"this_property": ["Our DFT code, r²SCAN DFPT permittivity and Born charges with their ground state (2 atoms, 432 k-points, further k-points of its own for the field's response): 5 s on 4 vCPUs (Intel Xeon Platinum 8488C).", "Our DFT code, RPA@r²SCAN dielectric matrix at one q-point with its ground state (2 atoms, 16 k-points, 186 empty bands, 150 eV screening cutoff): 2 s on 4 vCPUs (Intel Xeon).", "Our DFT code, DD-RSH-CAM single point (2 atoms, 432 k-points): 3 s on 16 vCPUs (AMD EPYC).", "Our DFT code, DD-RSH-CAM's screened stand-in single point with band energies (2 atoms, 432 k-points, bands at 1 k-point): 5 s on 16 vCPUs (AMD EPYC).", "Our DFT code, r²SCAN single point (2 atoms, 432 k-points): 3 s on 4 vCPUs (AMD EPYC).", "Our DFT code, HSE06 single point with band energies (2 atoms, 432 k-points, bands at 1 k-point): 4 s on 16 vCPUs (AMD EPYC).", "Our DFT code, r²SCAN single point with band energies (2 atoms, 10×10×10 k-mesh, bands at 4 k-points): 3 s on 4 vCPUs (AMD EPYC).", "Our DFT code, r²SCAN DFPT Γ-point phonons, permittivity and Born charges with their ground state (2 atoms, 432 k-points, further k-points of its own for the field's response): 5 s on 4 vCPUs (AMD EPYC).", "pydefect, finite-size charge corrections, 36 runs: 2 to 3 s each on 4 vCPUs, summing to 73 s.", "Its runs, timed or not, include those on the perfect crystal, and the semilocal search for the defect's structures."]}}